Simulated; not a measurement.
{"fragment": "SiI3N(CH3)2", "formula": "SiC2H6NI3", "face": "C49-TiSi₂(021)", "about": "Part of a network of reactions for the thermal atomic layer deposition of TiSi2 on itself. The slab was cut from the crystal at rev-vdW-DF2's lattice (a = 3.537, b = 13.585, c = 3.572 Å), and is 8.6 Å thick, with its lowest 56% of atoms held and Si outermost. In rev-vdW-DF2 it had the lowest surface energy, by only 0.1%, of 34 endings of 9 low-index faces that aren't polar, each in its smallest cell, at chemical potentials midway between those of the film's equilibria with its two neighbouring solids. In rev-vdW-DF2's tests of this slab with Cl, CO and an adatom, a finer k-mesh than the energies' moved an energy of adsorption by up to 0.010 eV (0.7%), a wider cell (where the site was the same) by 0.01 eV (0.8%), and more held layers by 0.04 eV (3.3%), where the percentages are of those energies' mean size. By rev-vdW-DF2's static energies this ending would take up more Si even at the film's Si-poor limit, so a lone fragment here binds to a face that would probably be partly covered. The solid TiSi2 of a cycle's reactions is the usual form, against which this one's static energy is -0.015 eV an atom in rev-vdW-DF2. The film is taken to be this form of the crystal, though it may grow in another, or be amorphous.", "method": "Plane-wave PAW DFT. rev-vdW-DF2 made the structures and vibrations, from starts that learned potentials proposed, and r²SCAN+rVV10, optB88-vdW and RPBE are single points on those structures. optB88-vdW is close kin to rev-vdW-DF2, so their agreement shows little, and RPBE has no dispersion, so it binds large fragments too weakly. A star marks what is adsorbed. Each fragment is alone in its cell on a clean face, where a film that grows is crowded and rough. Energies are electronic, with no zero-point energy unless they say so. The slab is Ti30Si60, with its lowest 50 atoms held, in a cell of 1.36 nm² by 27.5 Å, with a dipole correction. Its k-mesh is 2×2 shifted for structures and 3×3 for energies, which are extrapolated from a Gaussian smearing of 0.2 eV. Each energy had a search for lower electronic states. rev-vdW-DF2's also tested for a magnet, and the other methods have spin only where it found one. Free molecules and solids were relaxed in rev-vdW-DF2 too, in cells and meshes of their own, and each method has one cutoff for them and the slab. Atoms count as bonded within 1.22 times the sum of their covalent radii plus 0.1 Å, and hollows of different stacking aren't told apart. Wavenumbers are with the slab held still, so by the reduced mass the stretch of a bond to one of its atoms is too low, by up to about half where that atom is much the lighter.", "search": "The learned potential PET-MAD relaxed 112 starts, which were made by bringing the free molecule down onto the face, so a form that lies behind a barrier isn't among them. It then tried 96 changes to the lowest. Another learned potential relaxed 144 more starts. DFT relaxed 5 of the proposed structures.", "known_errors": ["Against 9 binding energies of H, O and small molecules on Ru, Rh and Ir, derived from measurements, the mean absolute error was 0.33 eV (29% of the mean size) in rev-vdW-DF2, 0.49 (43%) in r²SCAN+rVV10, 0.33 (29%) in optB88-vdW and 0.29 (25%) in RPBE. In rev-vdW-DF2, all of them were too strong. RPBE's error is mostly that of NH₃ and two alkanes, which it binds too weakly or not at all. In rev-vdW-DF2, 7 differences between them of over 0.2 eV (0.61 on average) were 25% off, and 100% had the right sign. So rev-vdW-DF2 missed our pass mark (0.2 eV and 25%, with differences under 50% off and 85% right in sign). Trends between faces are barely tested. No measured case had a halogen, a precursor or a large ligand, or was on Mo or a compound.", "A random 75 early fragments were searched again, about three times as hard and from another seed. In rev-vdW-DF2 that found a state over 0.1 eV lower (3% of a mean formation energy) in 6 of them, by at most 0.8 eV. The larger ones among them had had about 50 to 65 starts on PET-MAD, where later ones have 112."], "first_starts_that_became_something_else_on_PET-MAD": {"SiI2N(CH3)2* + I*": 3}, "adsorption_energy_eV": {"reaction": "SiI3N(CH3)2(g) → SiI3N(CH3)2*", "rev-vdW-DF2": -0.91, "r²SCAN+rVV10": -0.78, "optB88-vdW": -0.97, "RPBE": 0.58, "range": "1.55 eV, 191% of their mean size (0.19 eV without RPBE)", "signs": "differ, but only by RPBE's"}, "formation_energy_eV": {"reaction": "2 CH4(g) + NH3(g) + SiH4(g) + 3 HI(g) → SiI3N(CH3)2* + 6 H2(g)", "rev-vdW-DF2": -1.57, "r²SCAN+rVV10": -1.31, "optB88-vdW": -1.73, "RPBE": 0.8, "range": "2.53 eV, 187% of their mean size (0.42 eV without RPBE)", "signs": "differ, but only by RPBE's"}, "desorption": {"about": "Whole, by detailed balance with an ideal gas, assuming that every collision sticks with no barrier, on 15 sites a nm². It may react sooner. The adsorbate's atoms vibrate harmonically on a rigid slab, with imaginary modes and those under 50 cm⁻¹ raised to that, which understates the entropy of what is loosely bound.", "°C": [200, 300, 400], "rev-vdW-DF2_zero_point_change_on_adsorbing_eV": 0.01, "free_energy_of_adsorption_at_10_Pa_eV": {"rev-vdW-DF2": [0.56, 0.86, 1.15], "r²SCAN+rVV10": [0.69, 0.99, 1.28], "optB88-vdW": [0.5, 0.79, 1.09]}, "log10_rate_constant_per_s": {"rev-vdW-DF2": [9.6, 11.1, 12.1], "r²SCAN+rVV10": [10.9, 12.2, 13.1], "optB88-vdW": [8.9, 10.5, 11.6], "range": [2.0, 1.7, 1.5]}, "unbound_at_this_structure_or_too_weakly_bound_for_a_rate_in": ["RPBE"]}, "in_rev-vdW-DF2": {"bonded": "I to 1 Si and 1 Ti", "bonds_to_the_slab_Å": {"I13–Si(s)": [2.85], "I13–Ti(s)": [2.94]}, "own_bonds_Å": {"C1–N5": 1.48, "N5–C6": 1.48, "N5–Si10": 1.8, "Si10–I11": 2.51, "Si10–I12": 2.51, "Si10–I13": 2.68}, "bader_charge_e": -0.22, "bader_charges_e": {"C1": 0.27, "N5": -1.38, "C6": 0.29, "Si10": 1.52, "I11": -0.39, "I12": -0.42, "I13": -0.25}, "work_function_eV": {"clean": 4.95, "with_it": 4.64}, "d_band_centre_of_the_bonded_atoms_when_clean_eV": 1.01, "largest_move_of_a_slab_atom_Å": 0.23, "wavenumbers_cm-1": "3 20 23 37 41 52 59 80 93 106 138 153 158 226 239 256 319 377 388 396 583 886 1012 1066 1100 1120 1207 1382 1406 1415 1428 1432 1447 2906 2912 2969 2971 3012 3033", "poses_and_their_eV_above_it_on_the_structures_mesh": [["I to 1 Si and 1 Ti", 0.0], ["no bond to the slab", 0.05], ["no bond to the slab", 0.11]], "structure_Å": "C1 0.00 0.00 2.86; H2 -0.46 0.80 2.25; H3 -0.18 0.22 3.93; H4 -0.49 -0.95 2.59; N5 1.45 -0.05 2.57; C6 2.07 1.25 2.87; H7 1.95 1.51 3.94; H8 1.58 2.03 2.27; H9 3.14 1.24 2.61; Si10 2.19 -1.53 3.29; I11 4.67 -1.34 3.01; I12 1.71 -1.51 5.76; I13 1.09 -3.50 1.83; Ti(s) 1.75 -2.76 -0.93; Si(s) -0.05 -4.87 -0.38"}, "doubts": ["Some of these results are doubtful; see the notes after them."], "notes_on_the_results": {"doubts": ["In DFT 1 of its 5 starts didn't stay whole, and the lowest of those became SiI2N(CH3)2* + I*, so this minimum may be a high and short-lived one, whose energy is no guide to how strongly the face binds it."]}, "run_times": ["a search for a fragment's poses with the learned potential PET-MAD (103 atoms): 801 s on 16 vCPUs (Intel Xeon).", "relaxations with a learned potential, and not DFT (103 atoms): 19 s on one shared H100.", "rev-vdW-DF2 relaxation of a slab, 6 runs (90 to 103 atoms): 52 to 467 s each on 16 vCPUs (AMD EPYC, Intel Xeon).", "rev-vdW-DF2 single point on a slab, with a search for lower electronic states, 4 runs (90 to 103 atoms): 22 to 547 s each on 16 vCPUs (AMD EPYC).", "r²SCAN+rVV10 single point on a slab, with a search for lower electronic states, 2 runs (90 to 103 atoms): 124 to 187 s each on 16 vCPUs (AMD EPYC).", "optB88-vdW single point on a slab, with a search for lower electronic states, 2 runs (90 to 103 atoms): 68 to 191 s each on 16 vCPUs (Intel Xeon).", "RPBE single point on a slab, with a search for lower electronic states, 2 runs (90 to 103 atoms): 38 to 207 s each on 16 vCPUs (AMD EPYC, Intel Xeon).", "rev-vdW-DF2 force constants of an adsorbate by finite differences in the DFT code, 3 runs (103 atoms): 405 to 589 s each on 16 vCPUs (AMD EPYC)."]}